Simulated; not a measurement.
{"material": "amorphous SiO₂/largely crystalline HfO₂ with an oxide layer of 75% Sr and 25% Ta", "family": "dipole layers between amorphous silica and largely crystalline hafnia", "design": {"dopant": "Sr", "codopant": "Ta", "share": 25}, "added_cations_1e14_per_cm2": {"Sr": 5.44, "Ta": 1.81}, "method": "Learned potentials made this structure. NEP89 quenched the two films, and PET-MAD relaxed them, and then, with every mass set to 25 u, melted the middle of the stack at 5000 K, held it at 3200 K for 4.5 ps, cooled it to 1400 K in 9 ps and then to 100 K, and relaxed it. r²SCAN at 500 eV (PAW, Γ point, dipole correction) then relaxed it for up to 12 steps, towards 0.12 eV/Å. Atoms tagged 0 stayed where the potentials put them, and those tagged 2 moved as one body. The undoped stacks' and crystalline oxides' values were calculated beforehand in the DFT code, with the same PAW files. A threshold shift is the vacuum step of a blank, which is the same stack with a layer of HfO₂, less this stack's.", "check_against_measurements": "This method missed its check: for six elements, differences between mean shifts were 0.32 V off, where 0.25 was allowed and predicting no change gives 0.44. That supports a large change's direction, and not its size. The other quantities are unchecked. Measured with Sr alone, in other stacks: the most negative of five caps of unknown dose (Kirsch et al., Applied Physics Letters, 2008), whose shifts were 0.25 to 0.6 V in size (Sivasubramani et al., VLSI Symposium 2007).", "limits": "There is no silicon channel, gate metal or fixed charge, and the layer was put at the interface by hand. The potentials have no explicit long-range electrostatics. PET-MAD's energies favour large dipoles more than r²SCAN's do, so it probably exaggerates differences between layers. The slab's free faces can set its gap. The melt's height is fixed by an assumed volume for each oxide, which the added thickness mostly repeats.", "note": "This is one small glass. Its step scatters from glass to glass by 0.6 to 1.2 V, depending on the layer, so only the mean of many is a prediction. A state's shares are as the DFT code divides it among the atoms, and another division would give other shares.", "zero_of_the_shifts": "The blank only adds HfO₂ to HfO₂, which should shift nothing, yet its vacuum step lies 0.26 ± 0.05 V from that of the stack with no layer, for an unknown cause. So the zero of these shifts is unsure by about that much, and those from the blank were mostly more negative than the measured ones.", "threshold_shift_of_all_cells_V": {"mean": -0.908, "standard_error": 0.078, "cells": 128, "mean_from_the_stack_with_no_layer": -0.643}, "r2SCAN": {"vacuum_step_hafnia_less_silica_eV": 0.606, "slab_gap_eV": 3.7, "highest_filled_state_shares": {"O": 0.95, "Si": 0.0, "Hf": 0.05, "Sr": 0.0, "Ta": 0.0}, "lowest_empty_state_shares": {"O": 0.71, "Si": 0.22, "Hf": 0.01, "Sr": 0.04, "Ta": 0.01}, "threshold_shift_V": -2.229, "largest_force_left_eV_per_angstrom": 0.071, "dopants": {"Sr": {"effective_coordination_number": 5.4, "oxygen_bond_angstrom": 2.507, "share_of_its_oxygens_on_Si": 0.27, "share_of_its_oxygens_on_Hf": 0.69}, "Ta": {"effective_coordination_number": 4.21, "oxygen_bond_angstrom": 1.901, "share_of_its_oxygens_on_Si": 0.33, "share_of_its_oxygens_on_Hf": 0.33}}, "Si_O_Si_bridges": 45, "oxygens_on_one_Si": 6, "O_O_bonds": 0}, "structure_from_the_learned_potentials": {"cell_angstrom": [10.5, 10.5, 29.0], "elements": "O Si O Si O O O Si Si Si Si O O O O O O O Si O O O O O O O O Si Si O O O Si Si Si Si O O O O O Si O Si Si O O Si O O O Si Si Si O O Si O O O O O O O O O O Si Si O O Si O O O O Hf O Hf O Hf O O O O O O O Hf O O O O Hf O Hf Hf Hf Hf Hf O O O O O O O O Hf Hf O O O O O O O O Hf Hf O O Hf O Hf O O Hf O Hf O Hf O O Hf O Hf O Hf Hf O Hf O O O Sr Sr O Sr O Sr O O O Ta O O Ta O Sr Sr O O", "tags": "1110001101110111100011001101110100101100111100011110000000010000010000011221121111111212211212212211222212111121112221121222222221121121221211221111111111111111111", "positions_angstrom": [[6.844, 4.175, 11.931], [3.146, 2.681, 12.087], [6.313, 2.794, 9.62], [8.991, 2.382, 6.346], [5.299, 9.043, 7.245], [9.316, 6.219, 5.26], [3.61, 1.482, 13.03], [7.624, 0.781, 11.769], [4.609, 7.704, 7.828], [0.389, 4.51, 10.475], [5.937, 3.072, 11.197], [2.084, 9.916, 10.098], [9.418, 9.768, 7.607], [0.047, 0.401, 11.204], [7.186, 5.719, 9.978], [0.672, 5.75, 11.506], [4.179, 5.316, 9.563], [3.86, 3.095, 8.133], [1.38, 1.75, 6.705], [6.755, 5.609, 5.252], [0.789, 1.332, 13.489], [4.675, 7.817, 9.455], [10.026, 8.776, 5.259], [5.055, 3.831, 5.994], [8.201, 2.815, 15.76], [8.178, 1.122, 10.25], [8.08, 2.36, 7.7], [1.598, 6.931, 12.112], [6.909, 5.753, 11.579], [7.888, 6.418, 12.656], [10.437, 7.407, 7.458], [6.219, 1.661, 11.941], [5.292, 5.45, 5.926], [2.692, 6.386, 6.277], [2.58, 0.827, 9.413], [8.342, 5.941, 8.886], [2.968, 7.078, 11.233], [9.666, 5.137, 9.57], [0.071, 2.704, 6.618], [8.96, 0.892, 5.642], [1.788, 4.236, 9.633], [10.353, 1.673, 12.207], [10.496, 3.114, 11.343], [0.707, 9.496, 10.856], [9.948, 10.167, 6.109], [8.339, 5.241, 7.445], [8.464, 3.611, 5.427], [7.342, 1.678, 8.976], [7.043, 9.87, 12.193], [1.014, 8.468, 12.068], [4.414, 3.511, 11.483], [4.161, 2.634, 6.611], [5.199, 0.071, 7.76], [8.218, 5.172, 5.826], [0.951, 0.298, 6.107], [2.693, 2.35, 5.94], [10.4, 7.28, 5.827], [2.547, 5.174, 7.37], [3.906, 0.121, 8.738], [10.294, 8.642, 9.856], [8.208, 7.57, 8.727], [5.4, 6.366, 7.293], [3.919, 6.022, 5.243], [6.625, 0.3, 8.468], [1.715, 1.569, 8.268], [2.731, 1.822, 10.685], [4.995, 1.237, 6.634], [9.597, 8.398, 8.457], [3.162, 4.442, 8.698], [3.12, 7.67, 7.171], [1.366, 6.71, 5.425], [4.314, 6.614, 10.499], [8.04, 4.321, 18.198], [1.875, 9.743, 23.753], [1.876, 6.245, 23.757], [10.325, 2.768, 20.096], [4.231, 4.606, 19.573], [1.873, 2.743, 23.753], [2.475, 0.694, 14.659], [0.28, 6.158, 20.087], [4.104, 0.859, 19.63], [3.195, 6.353, 19.717], [3.003, 9.568, 19.755], [5.698, 6.216, 20.057], [1.551, 10.088, 16.047], [4.28, 4.495, 21.744], [5.517, 9.761, 20.116], [9.53, 4.501, 21.742], [3.026, 7.994, 23.329], [5.951, 8.024, 18.051], [0.334, 9.823, 20.063], [9.533, 7.993, 21.744], [10.497, 1.148, 17.794], [3.022, 0.994, 23.326], [6.801, 0.996, 21.94], [4.262, 8.015, 19.459], [0.44, 9.743, 22.224], [5.691, 6.245, 22.228], [6.768, 10.041, 18.323], [9.73, 8.015, 19.633], [9.526, 1.0, 21.741], [1.555, 4.495, 21.939], [9.566, 9.747, 23.692], [9.564, 2.748, 23.693], [7.868, 6.034, 16.228], [9.568, 6.245, 23.699], [2.843, 2.095, 15.958], [8.425, 9.452, 19.307], [1.691, 9.687, 18.093], [9.521, 4.605, 19.588], [6.805, 4.496, 21.938], [2.4, 1.162, 18.588], [7.672, 1.346, 18.996], [0.321, 8.185, 17.996], [4.276, 0.995, 21.743], [7.127, 6.245, 23.756], [4.317, 9.746, 23.701], [1.922, 6.53, 13.616], [9.19, 4.318, 16.305], [8.272, 0.996, 23.325], [5.09, 0.652, 17.947], [4.317, 6.242, 23.697], [8.276, 7.994, 23.328], [1.56, 7.994, 21.938], [3.022, 4.493, 23.327], [7.124, 2.747, 23.755], [6.807, 7.994, 21.939], [5.687, 2.746, 22.227], [7.126, 9.744, 23.754], [9.496, 0.932, 19.544], [10.032, 5.475, 14.698], [5.688, 9.744, 22.228], [3.837, 9.727, 14.21], [0.083, 4.287, 17.854], [0.437, 2.745, 22.224], [7.391, 10.48, 16.536], [8.274, 4.496, 23.327], [1.551, 0.994, 21.937], [1.587, 2.627, 17.455], [0.439, 6.246, 22.228], [5.058, 2.726, 20.018], [6.787, 6.156, 18.238], [4.282, 8.001, 21.746], [4.314, 2.744, 23.696], [6.062, 7.487, 14.643], [3.549, 7.578, 15.305], [4.488, 10.001, 11.814], [2.199, 3.718, 12.93], [1.683, 6.154, 17.971], [3.107, 8.219, 17.654], [6.364, 2.656, 17.394], [8.578, 8.612, 14.669], [8.392, 6.497, 19.397], [5.309, 4.864, 17.872], [7.82, 7.006, 14.533], [5.437, 6.482, 11.647], [2.379, 5.269, 15.763], [1.286, 4.696, 14.456], [0.505, 3.284, 15.555], [9.508, 0.668, 15.574], [6.305, 9.926, 14.617], [8.793, 1.447, 12.728], [2.685, 3.866, 18.553]]}, "structure_after_r2SCAN": {"cell_angstrom": [10.5, 10.5, 29.0], "elements": "O Si O Si O O O Si Si Si Si O O O O O O O Si O O O O O O O O Si Si O O O Si Si Si Si O O O O O Si O Si Si O O Si O O O Si Si Si O O Si O O O O O O O O O O Si Si O O Si O O O O Hf O Hf O Hf O O O O O O O Hf O O O O Hf O Hf Hf Hf Hf Hf O O O O O O O O Hf Hf O O O O O O O O Hf Hf O O Hf O Hf O O Hf O Hf O Hf O O Hf O Hf O Hf Hf O Hf O O O Sr Sr O Sr O Sr O O O Ta O O Ta O Sr Sr O O", "tags": "1110001101110111100011001101110100101100111100011110000000010000010000011221121111111212211212212211222212111121112221121222222221121121221211221111111111111111111", "positions_angstrom": [[6.892, 4.169, 11.922], [3.255, 2.58, 11.98], [6.368, 2.778, 9.599], [8.991, 2.382, 6.346], [5.299, 9.043, 7.245], [9.316, 6.219, 5.26], [3.778, 1.342, 12.824], [7.781, 0.762, 11.712], [4.609, 7.704, 7.828], [0.415, 4.532, 10.467], [6.037, 3.03, 11.184], [2.104, 9.855, 10.03], [9.418, 9.768, 7.607], [0.103, 0.414, 11.063], [7.13, 5.647, 9.882], [0.76, 5.767, 11.482], [4.183, 5.321, 9.549], [3.86, 3.095, 8.133], [1.38, 1.75, 6.705], [6.755, 5.609, 5.252], [1.002, 1.227, 13.317], [4.733, 7.814, 9.445], [10.026, 8.776, 5.259], [5.055, 3.831, 5.994], [8.492, 2.642, 15.539], [8.283, 1.129, 10.183], [8.08, 2.36, 7.7], [1.672, 6.962, 12.088], [6.986, 5.728, 11.504], [8.155, 6.369, 12.365], [10.437, 7.407, 7.458], [6.382, 1.63, 11.913], [5.292, 5.45, 5.926], [2.692, 6.386, 6.277], [2.566, 0.792, 9.396], [8.342, 5.941, 8.886], [3.033, 7.13, 11.193], [9.672, 5.174, 9.586], [0.071, 2.704, 6.618], [8.96, 0.892, 5.642], [1.786, 4.246, 9.596], [10.49, 1.652, 12.13], [10.55, 3.128, 11.313], [0.737, 9.477, 10.817], [9.948, 10.167, 6.109], [8.339, 5.241, 7.445], [8.464, 3.611, 5.427], [7.376, 1.661, 8.967], [7.238, 9.816, 12.046], [1.05, 8.482, 12.051], [4.501, 3.426, 11.376], [4.161, 2.634, 6.611], [5.199, 0.071, 7.76], [8.218, 5.172, 5.826], [0.951, 0.298, 6.107], [2.693, 2.35, 5.94], [10.4, 7.28, 5.827], [2.547, 5.174, 7.37], [3.906, 0.121, 8.738], [10.31, 8.605, 9.846], [8.208, 7.57, 8.727], [5.4, 6.366, 7.293], [3.919, 6.022, 5.243], [6.625, 0.3, 8.468], [1.715, 1.569, 8.268], [2.693, 1.828, 10.609], [4.995, 1.237, 6.634], [9.597, 8.398, 8.457], [3.162, 4.442, 8.698], [3.12, 7.67, 7.171], [1.366, 6.71, 5.425], [4.37, 6.605, 10.491], [8.374, 4.112, 17.99], [2.285, 9.558, 23.47], [2.286, 6.06, 23.474], [10.737, 2.585, 19.802], [4.606, 4.422, 19.302], [2.284, 2.558, 23.47], [2.743, 0.482, 14.471], [0.659, 5.978, 19.811], [4.472, 0.681, 19.354], [3.587, 6.176, 19.453], [3.384, 9.386, 19.495], [6.088, 6.024, 19.786], [1.813, 9.902, 15.816], [4.69, 4.311, 21.46], [5.898, 9.586, 19.836], [9.94, 4.316, 21.459], [3.436, 7.809, 23.045], [6.316, 7.847, 17.775], [0.734, 9.643, 19.756], [9.944, 7.808, 21.461], [10.83, 1.007, 17.534], [3.433, 0.809, 23.042], [7.211, 0.811, 21.657], [4.644, 7.835, 19.2], [0.85, 9.558, 21.94], [6.101, 6.06, 21.944], [7.146, 9.853, 18.09], [10.1, 7.825, 19.364], [9.937, 0.815, 21.458], [1.965, 4.311, 21.656], [9.977, 9.562, 23.408], [9.975, 2.563, 23.41], [8.209, 5.874, 16.071], [9.978, 6.06, 23.416], [3.093, 1.914, 15.708], [8.806, 9.278, 19.064], [2.046, 9.492, 17.875], [9.89, 4.428, 19.342], [7.215, 4.312, 21.654], [2.759, 0.983, 18.32], [8.038, 1.16, 18.733], [0.682, 7.993, 17.721], [4.687, 0.81, 21.46], [7.538, 6.06, 23.473], [4.728, 9.561, 23.418], [2.065, 6.542, 13.562], [9.449, 4.138, 16.125], [8.682, 0.811, 23.042], [5.444, 0.442, 17.664], [4.728, 6.058, 23.413], [8.687, 7.809, 23.044], [1.97, 7.81, 21.654], [3.433, 4.308, 23.044], [7.534, 2.562, 23.471], [7.218, 7.809, 21.656], [6.097, 2.561, 21.944], [7.536, 9.559, 23.471], [9.859, 0.752, 19.292], [10.167, 5.388, 14.457], [6.098, 9.559, 21.945], [4.147, 9.543, 14.004], [0.428, 4.132, 17.607], [0.848, 2.561, 21.941], [7.765, 10.259, 16.294], [8.685, 4.311, 23.044], [1.962, 0.81, 21.653], [1.895, 2.46, 17.255], [0.85, 6.061, 21.944], [5.442, 2.54, 19.705], [7.143, 5.979, 17.984], [4.692, 7.816, 21.463], [4.724, 2.56, 23.412], [6.513, 7.181, 14.435], [3.994, 7.322, 15.116], [4.734, 9.878, 11.674], [2.347, 3.657, 12.779], [2.049, 5.978, 17.748], [3.47, 8.041, 17.39], [6.677, 2.465, 17.168], [8.979, 8.408, 14.435], [8.778, 6.322, 19.103], [5.655, 4.697, 17.586], [8.314, 6.764, 14.321], [5.512, 6.477, 11.624], [2.683, 5.116, 15.527], [1.491, 4.632, 14.273], [0.761, 3.212, 15.309], [9.825, 0.449, 15.379], [6.634, 9.586, 14.47], [8.946, 1.405, 12.675], [3.047, 3.687, 18.3]]}, "run_times": ["melt and quench of 2 cells with the learned potential PET-MAD, 64 runs (163 atoms): 2,571 to 5,003 s each on 4 vCPUs (AMD EPYC, Intel Xeon).", "r²SCAN relaxation, 128 runs (163 atoms): 130 to 856 s each on 16 vCPUs (AMD EPYC, Intel Xeon).", "HSE06 single point, 4 runs (163 atoms): 419 to 709 s each on 16 vCPUs (AMD EPYC, Intel Xeon)."]}